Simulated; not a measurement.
{"formula": "Sr2Zn2Sn", "space_group": "C2/m", "property": "Bader charges", "method": {"name": "r²SCAN, with Bader's analysis of the density", "program": "our DFT code", "known_error": "In our tests on over 100 crystals, our DFT code's and VASP's mean charges of an element differed by 0.01 e in the median, and by about 0.3 e at most, in perchlorates, where our DFT code's match a calculation with all the electrons."}, "notes": ["Sites are numbered by element in the order of the structure's list, and are given only where an element's atoms differ by 0.05 e or more.", "A Bader charge is not an oxidation state: in a salt it's usually smaller, and in an alloy it also counts how the atoms share the space.", "Our own script averages the atoms' charges, and gives any maximum of the density on a bond between two like atoms of a non-metal or metalloid to those atoms.", "Electrons between the atoms, as in an electride, count as an atom's unless the density has a maximum there.", "The values leave out spin–orbit coupling."], "values": {"mean_charges_e": {"Sr": 1.3, "Zn": -0.71, "Sn": -1.2}, "charges_of_unlike_sites_e": {"Zn1": -0.36, "Zn2": -1.06}, "mean_basin_volumes_Å3": {"Sr": 22.2, "Zn": 29.9, "Sn": 37.8}}, "structure": {"cell": {"a": 11.445, "b": 4.747, "c": 11.766, "beta": 117.27}, "sites": [["Sr", "4i", 0.0235, 0, 0.3426], ["Sr", "4i", 0.1983, 0, 0.1101], ["Zn", "4i", 0.3677, 0, 0.4482], ["Zn", "4i", 0.4952, 0, 0.1073], ["Sn", "4i", 0.2738, 0, 0.6616]], "relaxed_in": "r²SCAN", "starting_structure": "a calculated one from the Alexandria database"}, "ground_state": {"method": "r²SCAN", "program": "our DFT code", "energy_above_hull_meV_per_atom": 96, "magnetic_order": "none"}, "run_times": {"this_property": ["Our DFT code, r²SCAN single point with Bader charges (10 atoms, 384 k-points): 18 s on 16 vCPUs (AMD EPYC)."]}}